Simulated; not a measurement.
{"formula": "Sr3In2Al2", "space_group": "Immm", "property": "optical response and colour of a metal", "method": {"name": "r²SCAN", "program": "dft", "known_error": "In our tests on 21 metals, its reflectance near 633 nm missed the measured one by 4 percentage points in the median, but by 19 to 28 in copper, TiN and AuAl₂, and in an earlier test by 38 in VN."}, "notes": ["The spectrum is that of independent particles, without local fields or spin–orbit coupling. The free electrons' damping isn't calculated, but taken as 0.1 eV. The transitions between bands are smeared by 0.1 eV, and their lifetimes, which would smooth peaks and dips, are left out.", "A reflectance is a flat surface's at normal incidence, and the colour is that of its mirror reflection in daylight. They and ε are means over polarisations. The film is free-standing and has that mean ε, and the sunlight is AM1.5G. The sphere is far smaller than the wavelength, and a value for a range is a mean over photon energy. The dip is the lowest clear local minimum from 390 to 750 nm, and its place is only rough.", "The lowest plasmon is taken as the first energy at which ε₁ rises through zero with an ε₂ under 2, or under 5 if that zero is sharp. The strongest peak of energy loss can lie far higher. Over 8 eV ε₁ often grazes zero, so the plasmon can be many eV wide, and another zero could have counted. Its energy hasn't been tested against measurement."], "structure": {"cell": {"a": 4.774, "b": 4.692, "c": 20.385}, "sites": [["Sr", "2a", 0, 0, 0], ["Sr", "4j", 0.5, 0, 0.3154], ["In", "4j", 0.5, 0, 0.1355], ["Al", "4i", 0, 0, 0.4368]], "relaxed_in": "r²SCAN", "starting_structure": "a calculated one from the Alexandria database"}, "values": {"unscreened_plasma_energy_of_free_electrons_eV": 2.79, "least_unscreened_plasma_energy_over_polarisations_eV": 1.59, "polarisation_of_plasmon_and_onset": "along a", "lowest_plasmon_eV": 10.75, "interband_onset_eV": null, "reflectance_percent": {"450 nm": 45, "550 nm": 46, "633 nm": 51, "650 nm": 53}, "permittivity_at_633_nm": {"ε1": -3.3, "ε2": 14}, "dip_in_reflectance": {"wavelength_nm": 580, "reflectance_percent": 45}, "interband_ε2": {"0.5 eV": 20, "0.75 eV": 23, "1 eV": 18, "1.25 eV": 19, "1.5 eV": 21, "2 eV": 13, "3 eV": 7.9, "5 eV": 4.7}, "plasmonic_quality_−ε1/ε2_at_633_nm": 0.24, "colour_CIELAB": {"L*": 74, "a*": 0, "b*": 2, "C*": 2}, "sunlight_absorbed_by_an_opaque_piece_percent": 49, "daylight_through_a_10_nm_film_percent": 34, "width_of_hyperbolic_range_eV": 0.0, "absorption_of_a_small_sphere_in_water_um2_per_um3": {"400 to 700 nm": 23, "700 to 1350 nm": 7.3}, "mean_interband_ε2_from_800_to_2500_nm": 20}, "ground_state": {"method": "r²SCAN", "program": "dft", "energy_above_hull_meV_per_atom": 28, "magnetic_order": "none"}, "notes_on_the_results": {"notes": ["The free electrons' plasma energy is 2.79 eV (3.8 along a, 2.6 along b and 1.6 along c). The plasmon is given for light polarised along a, where the crystal conducts best. That polarisation's ε₁ first rises through zero at 1.04 eV, but with an ε₂ of 7.6 that is too damped to count as a plasmon. The lowest zero that is sharp, or has little loss, is the plasmon at 10.75 eV.", "Up to 8 eV, the mean ε₂ of the transitions between bands has a local peak of 22 at 1.6 eV. For light polarised along a, the ε₂ of the transitions between bands is already over 1 at 0.3 eV, the lowest energy that is looked at, so no onset is given. A clear window, in which it stays under 1 just above the plasmon, is looked for only where the plasmon lies under 5 eV.", "At 633 nm, by axis, ε is −0.75 + 7.7i along a, −4.2 + 16i along b and −4.9 + 17i along c. Depending on the polarisation, it reflects 40% along a, 56% along b and 57% along c, a contrast of 17 points.", "The absorption of a small sphere of it in water has no strong, clear peak between 0.5 and 5 eV, but rises to 107 μm² per μm³ by 5 eV. The sphere's plasmon needs ε₁ near −3.5 and a small ε₂.", "From 2.04 eV to 5.15 eV, ε₁ is negative for one polarisation and positive for another, and that is the widest of several such stretches. But to count as hyperbolic it has to be larger in size than ε₂ in both, and no such range is 0.05 eV wide. Within that stretch it comes nearest at 2.36 eV, where ε is 3.1 + 7.0i along a, −2.0 + 20i along b and −6.0 + 11i along c."]}, "run_times": {"this_property": ["r²SCAN single point with independent-particle optics (7 atoms, 243 k-points, 110 bands, k·p interpolation between the k-points): 67 s on 4 vCPUs (Intel Xeon)."]}}